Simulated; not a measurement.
{"material": "amorphous SiO₂/largely crystalline HfO₂ with an oxide layer of 50% Ba and 50% La", "family": "dipole layers between amorphous silica and largely crystalline hafnia", "design": {"dopant": "Ba", "codopant": "La", "share": 50}, "added_cations_1e14_per_cm2": {"Ba": 3.63, "La": 3.63}, "method": "Learned potentials made this structure. NEP89 quenched the two films, and PET-MAD relaxed them, and then, with every mass set to 25 u, melted the middle of the stack at 5000 K, held it at 3200 K for 4.5 ps, cooled it to 1400 K in 9 ps and then to 100 K, and relaxed it. r²SCAN at 500 eV (PAW, Γ point, dipole correction) then relaxed it for up to 12 steps, towards 0.12 eV/Å. Atoms tagged 0 stayed where the potentials put them, and those tagged 2 moved as one body. The undoped stacks' and crystalline oxides' values were calculated beforehand in the DFT code, with the same PAW files. A threshold shift is the vacuum step of a blank, which is the same stack with a layer of HfO₂, less this stack's.", "check_against_measurements": "This method missed its check: for six elements, differences between mean shifts were 0.32 V off, where 0.25 was allowed and predicting no change gives 0.44. That supports a large change's direction, and not its size. The other quantities are unchecked. No measured shift was compared for Ba.", "limits": "There is no silicon channel, gate metal or fixed charge, and the layer was put at the interface by hand. The potentials have no explicit long-range electrostatics. PET-MAD's energies favour large dipoles more than r²SCAN's do, so it probably exaggerates differences between layers. The slab's free faces can set its gap. The melt's height is fixed by an assumed volume for each oxide, which the added thickness mostly repeats.", "note": "This is one small glass. Its step scatters from glass to glass by 0.6 to 1.2 V, depending on the layer, so only the mean of many is a prediction. A state's shares are as the DFT code divides it among the atoms, and another division would give other shares.", "zero_of_the_shifts": "The blank only adds HfO₂ to HfO₂, which should shift nothing, yet its vacuum step lies 0.26 ± 0.05 V from that of the stack with no layer, for an unknown cause. So the zero of these shifts is unsure by about that much, and those from the blank were mostly more negative than the measured ones.", "threshold_shift_of_all_cells_V": {"mean": -1.017, "standard_error": 0.071, "cells": 128, "mean_from_the_stack_with_no_layer": -0.752}, "r2SCAN": {"vacuum_step_hafnia_less_silica_eV": -0.658, "slab_gap_eV": 3.925, "highest_filled_state_shares": {"Si": 0.0, "O": 0.96, "Hf": 0.04, "Ba": 0.0, "La": 0.0}, "lowest_empty_state_shares": {"Si": 0.06, "O": 0.52, "Hf": 0.01, "Ba": 0.18, "La": 0.23}, "threshold_shift_V": -1.194, "largest_force_left_eV_per_angstrom": 0.053, "dopants": {"Ba": {"effective_coordination_number": 5.09, "oxygen_bond_angstrom": 2.7, "share_of_its_oxygens_on_Si": 0.67, "share_of_its_oxygens_on_Hf": 0.38}, "La": {"effective_coordination_number": 5.08, "oxygen_bond_angstrom": 2.388, "share_of_its_oxygens_on_Si": 0.53, "share_of_its_oxygens_on_Hf": 0.53}}, "Si_O_Si_bridges": 42, "oxygens_on_one_Si": 13, "O_O_bonds": 0}, "structure_from_the_learned_potentials": {"cell_angstrom": [10.5, 10.5, 30.0], "elements": "Si Si Si O O O O O Si O O O O O O O O O Si O Si O O O Si O O O O O Si O Si O O Si Si O Si Si Si O O O Si O O O Si O O Si O Si Si O O O O O O O O Si O O O Si Si O Si Si Hf O O Hf Hf O Hf O O O O O O Hf O Hf O Hf Hf O O Hf Hf O O O O Hf O O Hf O O O O Hf Hf Hf O Hf O O O O O Hf O O O O O Hf O Hf Hf O Hf O O O Hf O Hf O O O O O Hf O O O Ba O O O O Ba O La Ba La O O La La Ba O O O", "tags": "101000110010010110110100101010110101100011110110011011010001100101011000122122212221121222221212122211121121112211112121112121221111222221211121111111111111111111", "positions_angstrom": [[5.056, 5.904, 11.892], [5.356, 6.507, 6.096], [6.687, 1.626, 10.23], [4.18, 5.397, 5.935], [1.628, 4.806, 5.863], [1.114, 8.47, 8.03], [5.23, 0.788, 10.472], [2.152, 1.36, 12.786], [8.049, 5.33, 6.308], [6.78, 2.412, 8.76], [9.419, 7.836, 16.104], [6.089, 2.103, 6.244], [2.906, 4.525, 8.159], [1.292, 5.731, 18.407], [0.042, 10.028, 6.231], [8.769, 4.34, 12.428], [8.723, 6.91, 11.924], [6.75, 5.894, 5.502], [3.133, 5.565, 9.427], [7.093, 3.2, 13.983], [1.043, 8.726, 6.438], [5.514, 8.175, 9.952], [2.514, 9.02, 5.878], [9.442, 9.755, 8.564], [1.033, 0.797, 9.581], [4.476, 9.098, 7.782], [0.88, 6.279, 12.887], [7.927, 3.803, 6.816], [10.202, 2.282, 17.087], [8.487, 1.21, 7.013], [8.227, 5.476, 11.369], [3.368, 2.559, 10.562], [0.017, 8.71, 9.188], [1.828, 5.595, 10.413], [3.513, 2.834, 6.222], [1.916, 5.019, 17.066], [8.345, 4.233, 14.005], [0.571, 7.324, 5.777], [4.574, 1.642, 6.595], [4.758, 7.742, 8.616], [3.918, 1.314, 9.658], [8.208, 5.699, 14.66], [7.794, 0.544, 10.599], [0.7, 4.599, 16.042], [0.358, 5.767, 6.216], [2.602, 0.388, 9.518], [0.545, 9.839, 10.286], [5.62, 6.753, 7.678], [9.351, 6.058, 8.742], [0.824, 2.012, 10.658], [8.898, 5.065, 9.928], [4.083, 9.208, 6.201], [4.416, 5.359, 10.398], [2.009, 5.566, 12.051], [9.804, 0.37, 7.435], [9.71, 7.415, 9.592], [4.896, 7.964, 5.477], [0.142, 5.61, 7.837], [4.504, 1.344, 8.2], [4.917, 1.953, 13.343], [1.952, 3.91, 12.36], [0.369, 1.413, 8.14], [4.37, 0.25, 5.777], [2.118, 2.468, 11.637], [9.456, 5.36, 5.481], [3.424, 6.215, 12.527], [3.315, 7.041, 8.782], [9.896, 3.634, 16.289], [5.899, 3.093, 12.849], [8.207, 6.273, 7.628], [3.06, 4.377, 6.536], [7.349, 2.369, 7.224], [6.395, 7.712, 19.036], [9.918, 5.136, 24.467], [6.422, 7.943, 24.522], [8.179, 10.112, 20.269], [1.172, 9.094, 24.092], [9.92, 10.386, 24.468], [8.169, 3.844, 24.096], [4.778, 6.342, 18.836], [1.17, 7.624, 22.701], [1.169, 5.1, 22.509], [2.919, 5.136, 24.463], [1.473, 3.167, 19.735], [2.93, 0.966, 20.885], [2.92, 1.261, 22.993], [8.732, 4.463, 16.996], [8.172, 9.093, 24.096], [6.417, 2.694, 24.523], [6.419, 1.257, 22.998], [1.17, 3.844, 24.091], [8.168, 2.373, 22.71], [4.517, 0.85, 18.899], [2.921, 6.51, 22.993], [8.22, 5.262, 20.359], [4.679, 10.35, 22.51], [4.868, 8.999, 18.503], [2.921, 7.946, 24.518], [4.676, 5.101, 22.511], [4.671, 3.844, 24.093], [9.643, 3.941, 19.886], [2.899, 5.827, 20.762], [1.136, 10.116, 20.482], [8.171, 7.623, 22.707], [6.372, 8.968, 20.658], [8.08, 6.482, 18.773], [8.169, 5.097, 22.513], [4.686, 10.397, 16.872], [8.262, 6.423, 16.729], [2.868, 2.067, 18.657], [4.673, 7.625, 22.705], [9.918, 1.258, 22.996], [4.397, 3.274, 19.442], [6.45, 7.183, 16.746], [10.004, 1.091, 20.905], [6.768, 3.939, 19.815], [8.169, 10.348, 22.513], [6.241, 2.106, 19.061], [6.42, 5.134, 24.47], [8.26, 1.326, 19.007], [6.424, 6.315, 20.854], [3.238, 1.211, 16.71], [1.169, 10.35, 22.509], [10.148, 2.154, 19.177], [9.923, 7.946, 24.519], [4.549, 10.054, 20.437], [4.674, 9.094, 24.094], [1.168, 2.373, 22.702], [1.036, 5.028, 20.353], [1.19, 0.738, 18.8], [6.33, 1.029, 20.781], [9.99, 6.244, 20.91], [6.422, 6.508, 22.997], [4.671, 2.375, 22.704], [9.92, 6.509, 22.995], [6.421, 10.384, 24.472], [2.922, 10.387, 24.462], [2.914, 6.028, 16.307], [2.918, 2.696, 24.517], [5.534, 9.693, 15.153], [4.799, 5.033, 20.304], [2.787, 8.935, 20.255], [9.921, 2.696, 24.52], [9.943, 9.138, 20.211], [4.146, 10.177, 12.903], [6.632, 2.765, 11.411], [8.712, 9.48, 13.139], [9.48, 3.276, 14.722], [2.675, 3.644, 17.371], [3.076, 3.025, 14.846], [5.542, 7.363, 12.707], [2.876, 7.661, 18.245], [8.25, 10.431, 16.413], [7.228, 8.581, 11.381], [5.177, 4.546, 12.908], [6.654, 5.694, 11.215], [9.841, 7.592, 13.831], [4.794, 7.388, 15.139], [9.361, 1.303, 12.47], [6.237, 1.334, 17.166], [3.402, 8.783, 16.339], [7.7, 9.21, 18.514]]}, "structure_after_r2SCAN": {"cell_angstrom": [10.5, 10.5, 30.0], "elements": "Si Si Si O O O O O Si O O O O O O O O O Si O Si O O O Si O O O O O Si O Si O O Si Si O Si Si Si O O O Si O O O Si O O Si O Si Si O O O O O O O O Si O O O Si Si O Si Si Hf O O Hf Hf O Hf O O O O O O Hf O Hf O Hf Hf O O Hf Hf O O O O Hf O O Hf O O O O Hf Hf Hf O Hf O O O O O Hf O O O O O Hf O Hf Hf O Hf O O O Hf O Hf O O O O O Hf O O O Ba O O O O Ba O La Ba La O O La La Ba O O O", "tags": "101000110010010110110100101010110101100011110110011011010001100101011000122122212221121222221212122211121121112211112121112121221111222221211121111111111111111111", "positions_angstrom": [[5.118, 5.682, 11.815], [5.356, 6.507, 6.096], [6.694, 1.501, 10.174], [4.18, 5.397, 5.935], [1.628, 4.806, 5.863], [1.114, 8.47, 8.03], [5.231, 0.68, 10.408], [2.147, 1.192, 12.708], [8.049, 5.33, 6.308], [6.78, 2.412, 8.76], [9.323, 7.402, 16.108], [6.089, 2.103, 6.244], [2.906, 4.525, 8.159], [1.164, 5.109, 18.27], [0.042, 10.028, 6.231], [8.816, 4.043, 12.295], [8.751, 6.662, 11.907], [6.75, 5.894, 5.502], [3.139, 5.552, 9.418], [7.034, 3.023, 13.925], [1.043, 8.726, 6.438], [5.49, 8.152, 9.967], [2.514, 9.02, 5.878], [9.442, 9.755, 8.564], [1.04, 0.791, 9.561], [4.476, 9.098, 7.782], [0.976, 6.21, 12.91], [7.927, 3.803, 6.816], [9.979, 1.678, 16.898], [8.487, 1.21, 7.013], [8.266, 5.244, 11.314], [3.384, 2.494, 10.574], [0.017, 8.71, 9.188], [1.867, 5.527, 10.438], [3.513, 2.834, 6.222], [1.812, 4.376, 16.958], [8.382, 3.907, 13.865], [0.571, 7.324, 5.777], [4.574, 1.642, 6.595], [4.758, 7.742, 8.616], [3.919, 1.263, 9.651], [8.32, 5.366, 14.528], [7.79, 0.398, 10.519], [0.621, 3.964, 15.926], [0.358, 5.767, 6.216], [2.596, 0.353, 9.473], [0.544, 9.83, 10.292], [5.62, 6.753, 7.678], [9.351, 6.058, 8.742], [0.833, 1.994, 10.637], [8.957, 4.976, 9.855], [4.083, 9.208, 6.201], [4.452, 5.291, 10.315], [2.059, 5.436, 12.074], [9.804, 0.37, 7.435], [9.687, 7.422, 9.594], [4.896, 7.964, 5.477], [0.142, 5.61, 7.837], [4.504, 1.344, 8.2], [4.958, 1.65, 13.226], [1.976, 3.795, 12.395], [0.369, 1.413, 8.14], [4.37, 0.25, 5.777], [2.129, 2.376, 11.636], [9.456, 5.36, 5.481], [3.496, 6.054, 12.513], [3.315, 7.041, 8.782], [9.771, 3.064, 16.123], [5.877, 2.86, 12.778], [8.207, 6.273, 7.628], [3.06, 4.377, 6.536], [7.349, 2.369, 7.224], [6.242, 7.05, 18.884], [9.765, 4.419, 24.3], [6.268, 7.226, 24.356], [8.014, 9.448, 20.104], [1.018, 8.377, 23.924], [9.767, 9.668, 24.301], [8.016, 3.126, 23.929], [4.649, 5.66, 18.673], [1.017, 6.907, 22.534], [1.015, 4.382, 22.342], [2.766, 4.419, 24.296], [1.297, 2.481, 19.635], [2.772, 0.294, 20.708], [2.767, 0.543, 22.826], [8.601, 3.934, 16.764], [8.019, 8.376, 23.929], [6.264, 1.976, 24.356], [6.266, 0.54, 22.831], [1.016, 3.127, 23.924], [8.014, 1.655, 22.542], [4.37, 0.177, 18.747], [2.768, 5.793, 22.826], [8.071, 4.595, 20.189], [4.525, 9.632, 22.343], [4.719, 8.337, 18.345], [2.768, 7.229, 24.351], [4.522, 4.383, 22.344], [4.517, 3.126, 23.926], [9.487, 3.309, 19.618], [2.755, 5.159, 20.601], [0.958, 9.445, 20.308], [8.017, 6.906, 22.54], [6.212, 8.282, 20.512], [7.932, 5.847, 18.631], [8.016, 4.379, 22.346], [4.496, 9.778, 16.73], [8.171, 5.924, 16.606], [2.708, 1.391, 18.569], [4.519, 6.907, 22.538], [9.764, 0.54, 22.829], [4.251, 2.588, 19.332], [6.33, 6.587, 16.555], [9.84, 0.423, 20.73], [6.613, 3.284, 19.636], [8.016, 9.63, 22.346], [6.079, 1.455, 18.917], [6.266, 4.417, 24.303], [8.096, 0.666, 18.839], [6.274, 5.633, 20.696], [3.059, 0.587, 16.575], [1.015, 9.632, 22.342], [9.978, 1.494, 18.998], [9.77, 7.228, 24.352], [4.399, 9.372, 20.275], [4.52, 8.377, 23.927], [1.014, 1.656, 22.535], [0.889, 4.352, 20.196], [1.013, 0.084, 18.626], [6.178, 0.342, 20.624], [9.837, 5.548, 20.752], [6.268, 5.79, 22.83], [4.517, 1.657, 22.537], [9.766, 5.791, 22.828], [6.267, 9.667, 24.305], [2.768, 9.669, 24.295], [2.849, 5.328, 16.175], [2.765, 1.979, 24.35], [5.345, 9.201, 14.972], [4.658, 4.359, 20.148], [2.62, 8.281, 20.074], [9.767, 1.978, 24.353], [9.778, 8.463, 20.056], [4.126, 9.866, 12.729], [6.65, 2.604, 11.366], [8.678, 9.247, 13.134], [9.439, 2.817, 14.512], [2.528, 3.0, 17.331], [3.161, 2.551, 14.851], [5.636, 7.103, 12.613], [2.767, 6.989, 18.102], [8.066, 9.928, 16.266], [7.305, 8.388, 11.347], [5.127, 4.302, 12.812], [6.694, 5.4, 11.144], [9.822, 7.346, 13.869], [4.654, 6.845, 14.921], [9.442, 1.022, 12.403], [6.033, 0.763, 17.007], [3.244, 8.163, 16.173], [7.525, 8.572, 18.356]]}, "run_times": ["melt and quench of 2 cells with the learned potential PET-MAD, 64 runs (162 atoms): 1,986 to 5,332 s each on 4 vCPUs (AMD EPYC, Intel Xeon).", "r²SCAN relaxation, 128 runs (162 atoms): 138 to 1,000 s each on 16 vCPUs (AMD EPYC, Intel Xeon).", "HSE06 single point, 4 runs (162 atoms): 457 to 751 s each on 16 vCPUs (AMD EPYC)."]}